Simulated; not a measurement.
{"formula": "NaFe(SeO4)2", "space_group": "C2/m", "property": "dielectric response", "method": {"name": "r²SCAN+U (U = 2.5 eV on Fe) finite displacements for the vibrations and the Born charges, by forces and Berry phases, and HSE06 perturbation theory for the electronic permittivity, at 0 K, in its magnetic order and averaged over that order's domains", "program": "dft", "known_error": "In our tests of this method on magnetic insulators in which HSE06 gave a value, most of them with a U, the electronic permittivity was typically 5% from the measured one (12 crystals, whose mean errors reached 10%), and the static one typically 7% (15, many measured at room temperature, whose mean errors reached 21%)."}, "notes": ["Perturbation theory here doesn't take r²SCAN with spin, so the electronic permittivity is HSE06's, on the same structure.", "The indices and the reflectance, at normal incidence, hold well below the gap and above the vibrations, and the polarisability is by Clausius and Mossotti's relation. A single permittivity is a mean over directions, and the single index and the reflectance follow from the mean electronic permittivity. The principal indices are listed lowest first, and the birefringence is their spread.", "Tensors have x along a and y in the plane of a and b, and a Born tensor is that of the atom at its site's listed position, with a row for each direction of the field. An element's sites are numbered in the structure's order.", "The listed frequencies are harmonic, at Γ and transverse, with each degenerate set given once. Stability away from Γ wasn't calculated.", "The remaining notes are on the crystal's structure and ground state.", "In our tests on oxides, the gap in r²SCAN with a U missed measured ones by 0.5 eV on average, and was about as often too wide as too narrow.", "r²SCAN+U can choose the wrong magnetic order, or give one to a crystal that really has none."], "values": {"static_permittivity": 9.16, "electronic_permittivity": 3.09, "ionic_permittivity": 6.07, "refractive_index": 1.76, "principal_refractive_indices": [1.686, 1.775, 1.809], "birefringence": 0.123, "reflectance_below_the_gap": 0.075, "electronic_polarisability_Å3_per_formula_unit": 15.7, "static_permittivity_tensor": [[8.29, 0, -0.07], [0, 13.6, 0], [-0.07, 0, 5.61]], "electronic_permittivity_tensor": [[3.15, 0, 0.01], [0, 3.27, 0], [0.01, 0, 2.84]], "born_charges_e": [{"site": "Na", "mean": 1.21, "tensor": [[1.13, 0, 0.15], [0, 1.12, 0], [-0.19, 0, 1.4]]}, {"site": "Fe", "mean": 4.0, "tensor": [[4.47, 0, -1.12], [0, 4.67, 0], [0.75, 0, 2.86]]}, {"site": "Se", "mean": 3.88, "tensor": [[3.98, 0, 0.83], [0, 4.33, 0], [-0.47, 0, 3.32]]}, {"site": "O1", "mean": -1.71, "tensor": [[-2.8, 0, -1.01], [0, -1.01, 0], [-0.69, 0, -1.31]]}, {"site": "O2", "mean": -1.27, "tensor": [[-1.23, 0, 0.16], [0, -0.98, 0], [0.42, 0, -1.59]]}, {"site": "O3", "mean": -1.76, "tensor": [[-1.37, -0.8, 0.25], [-0.8, -2.61, 0.69], [0.22, 0.49, -1.28]]}], "infrared_active_frequencies_cm-1": [83, 129, 139, 158, 183, 212, 227, 228, 328, 338, 353, 397, 419, 487, 770, 802, 852, 954], "permittivity_that_each_adds": [1.01, 0.02, 0.03, 0.36, 0.49, 0.31, 1.4, 0.89, 0.01, 0.14, 0.15, 0.36, 0.01, 0.15, 0.35, 0.22, 0.1, 0.07], "other_optical_frequencies_cm-1": [105, 109, 138, 152, 245, 280, 339, 383, 388, 400, 497, 774, 801, 874, 987], "highest_polar_longitudinal_frequency_cm-1": 996}, "structure": {"cell": {"a": 8.241, "b": 5.465, "c": 7.124, "beta": 91.63}, "sites": [["Na", "2a", 0, 0, 0], ["Fe", "2c", 0, 0, 0.5], ["Se", "4i", 0.3626, 0, 0.7251], ["O", "4i", 0.2374, 0, 0.54], ["O", "4i", 0.2804, 0, 0.9266], ["O", "8j", 0.0194, 0.2538, 0.2925]], "relaxed_in": "r²SCAN+U (U = 2.5 eV on Fe)", "starting_structure": "a measured one from the Crystallography Open Database"}, "ground_state": {"method": "r²SCAN+U", "program": "dft", "energy_above_hull_meV_per_atom": 0, "magnetic_order": "antiferromagnetic"}, "notes_on_the_results": {"notes": ["Of the 6.07 that the ions add to the mean permittivity, 1.40 comes from the vibration at 227 cm⁻¹ (kinetic energy 51% O and 48% Fe), 1.01 from that at 83 cm⁻¹ (52% O and 47% Na) and 0.89 from that at 228 cm⁻¹ (65% Fe, 17% O and 12% Na). The polar vibrations' mean frequency, weighted by what each adds and taken over inverse squares, is 161 cm⁻¹.", "The lowest optical vibration's kinetic energy is 52% O and 47% Na, and the highest one's 79% O and 21% Se.", "The structure's symmetry forbids piezoelectricity.", "For comparison, the crystal was relaxed again and calculated wholly in PBEsol, with a U of 3.5 eV on Fe. Its volume there is 2.0% larger. Its gap on the k-mesh is then 1.95 eV. That gives a mean electronic permittivity of 3.63 and a static one of 10.8, with the lowest vibration at 75 cm⁻¹. That relaxation, and any run in PBEsol with phonons or Berry phases, count in this record's times, but not in its values."]}, "run_times": {"this_property": ["r²SCAN+U finite-difference Γ-point phonons with their ground state (24 atoms, 48 k-points, spin-polarised): 8.2 min on 16 vCPUs (AMD EPYC).", "r²SCAN+U single point with Berry-phase polarisation, 37 runs (24 atoms, 96 k-points, spin-polarised): 14 to 44 s each on 16 vCPUs, summing to 23 min.", "HSE06 single point (24 atoms, 16 k-points, spin-polarised): 27 s on 16 vCPUs (AMD EPYC).", "HSE06 DFPT permittivity and Born charges with their ground state (24 atoms, 16 k-points, further k-points of its own for the field's response, spin-polarised): 4.9 min on 32 vCPUs (AMD EPYC).", "PBEsol+U single point (24 atoms, 32 k-points, spin-polarised): 26 s on 4 vCPUs (AMD EPYC).", "PBEsol+U single point (24 atoms, 120 k-points, spin-polarised): 32 s on 16 vCPUs (AMD EPYC).", "PBEsol+U relaxation (24 atoms, 32 k-points, spin-polarised, 7 steps): 25 s on 16 vCPUs (AMD EPYC).", "PBEsol+U single point with band energies, 2 runs (24 atoms, 120 k-points, spin-polarised): 36 s (bands at 67 k-points) and 49 s (bands at 130 k-points) on 16 vCPUs (AMD EPYC).", "PBEsol+U DFPT Γ-point phonons, permittivity and Born charges with their ground state (24 atoms, 48 k-points, further k-points of its own for the field's response, spin-polarised): 4.1 min on 16 vCPUs (AMD EPYC).", "Together these used 13 vCPU-hours."]}}